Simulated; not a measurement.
{"formula": "Sc3RhAl3Sn2", "space_group": "P-62m", "property": "orbital make-up of the electronic states", "method": {"name": "r²SCAN, with Löwdin's projections of the states", "program": "our DFT code", "known_error": "In our tests on 61 crystals, our DFT code and VASP agreed within 0.05 eV on a centre and 1 point on a share nine times in ten, but another choice of orbitals often changes a share by 10 to 60% of itself, and typically moves a centre by 0.1 eV, or by 0.3 for an early metal's d and 0.7 for a metal's p."}, "notes": ["Our DFT code projects the states on free atoms' orbitals, made orthogonal by Löwdin's method, and our own script averages over energy, so counts and shares are approximate.", "A shell's centre is the mean energy of the middle 80% of its filled states, over all its element's atoms, and its marks are the means around their 10% and 90% points. Its count includes its share of the bonds, so a formally empty shell has one too.", "Energies are from the Fermi level, and states are counted down to −12 eV, or −17 for Sc 3d, Al 3p, Sn 5s and Sn 5p. A shell may have gaps between its marks, so its centre is a mean and needn't be a level. Weight in a distant band can pull a mark far out, and the centre too.", "Densities of states are of both spins, and are converged to about 5%, except beside narrow peaks and in dips. Those at the Fermi level are averaged over about 0.1 eV, so beside a steep edge they take in its tail.", "The rest of the states lies in shells that aren't named, such as most elements' outer s, or in no orbital, as between the atoms. Most metals' empty p shells aren't projected on, so their neighbours' counts and shares take in part of that weight.", "The d shell of Sc is wide enough to take in part of the neighbours' states, so its weight in the filled states and at the Fermi level can be too high.", "These states are calculated without spin–orbit coupling, which would split Sn 5p."], "structure": {"cell": {"a": 6.972, "c": 4.158}, "sites": [["Sc", "3f", 0.3942, 0, 0], ["Rh", "1a", 0, 0, 0], ["Al", "3g", 0.775, 0, 0.5], ["Sn", "2d", "1/3", "2/3", 0.5]], "relaxed_in": "r²SCAN", "starting_structure": "a calculated one from the Open Quantum Materials Database"}, "values": {"filled_shells": {"Sc 3d": {"electrons_per_atom": 1.9, "centre_eV": -2.13, "lower_mark_eV": -5.6, "upper_mark_eV": -0.4}, "Rh 4d": {"electrons_per_atom": 8.4, "centre_eV": -3.2, "lower_mark_eV": -4.7, "upper_mark_eV": -2.0}, "Al 3p": {"electrons_per_atom": 2.3, "centre_eV": -3.73, "lower_mark_eV": -8.2, "upper_mark_eV": -1.0}, "Sn 5s": {"electrons_per_atom": 1.3, "centre_eV": -8.38, "lower_mark_eV": -10.0, "upper_mark_eV": -4.2}, "Sn 5p": {"electrons_per_atom": 3.2, "centre_eV": -3.21, "lower_mark_eV": -6.2, "upper_mark_eV": -1.3}}, "states_at_the_fermi_level_per_eV_per_atom": 0.3, "mean_states_per_eV_per_atom_in_ranges_from_the_fermi_level": {"−1.5 to 0 eV": 0.41, "−0.3 to 0 eV": 0.29, "0 to 0.3 eV": 0.39, "0 to 1.5 eV": 0.62}, "shares_at_the_fermi_level_percent": {"Sc 3d": 61, "Al 3p": 15, "Rh 4d": 9, "Sn 5p": 6, "Sn 5s": 1, "the rest": 8}, "states_at_the_fermi_level_per_eV_per_atom_of_its_element": {"Sc 3d": 0.55, "Rh 4d": 0.23, "Al 3p": 0.14, "Sn 5s": 0.009, "Sn 5p": 0.082}}, "ground_state": {"method": "r²SCAN", "program": "our DFT code", "energy_above_hull_meV_per_atom": 35, "magnetic_order": "none"}, "notes_on_the_results": {"notes": ["Within 1.5 eV of the Fermi level the density of states, per eV and atom and averaged over about 0.1 eV, is highest (0.85) at +0.60 eV. Within 1.5 eV of the Fermi level it is lowest (0.21) at −0.60 eV."]}, "run_times": {"this_property": ["Our DFT code, r²SCAN single point with density of states (9 atoms, 324 k-points, 1,936-point k-mesh for the density of states): 24 s on 16 vCPUs (Intel Xeon)."]}}